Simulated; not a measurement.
{"formula": "EuB6", "space_group": "Pm-3m", "property": "relaxed structure and ground state", "method": {"name": "r²SCAN0", "program": "dft", "in_general": "The crystal is relaxed with density functional theory in a plane-wave PAW code, using r²SCAN0, a hybrid of r²SCAN with a quarter of exact exchange, with spin. DFT starts from a learned potential's guess (PET-MAD or PET-OMat) where that lies near the starting structure, and from the starting structure too where the guess goes far. A few collinear magnetic orders are tried wherever a moment survives, and the relaxation keeps the starting symmetry unless such an order lowers it. All this is at 0 K, for perfectly ordered crystals, without zero-point energy, spin–orbit coupling, a Hubbard U or long-range dispersion forces. Here r²SCAN relaxes each crystal first and searches its magnetic orders. r²SCAN0 then relaxes it again on a coarser k-mesh, and its energy is corrected to the usual mesh by the change that r²SCAN shows between the two. In HSE06, where we tested it, that leaves an error of about 2 meV per atom in an insulator, and up to 20 in a metal. Where both functionals give a crystal no moments and a gap of over 0.15 eV, and r²SCAN shows that the coarser mesh displaces its structure, that is corrected in the same way."}, "notes": ["Eu's 4f electrons are in the valence. Functionals often place such levels poorly, and we haven't tested r²SCAN0 on them."], "caution": "Some of these results are doubtful; see the notes after them.", "values": {"volume_Å3_per_atom": 10.33, "density_g_per_cm3": 4.98, "formation_energy_eV_per_atom": -0.536, "band_gap_eV": 0.0, "magnetic_order": "ferromagnetic", "net_spin_moment_μB_per_formula_unit": 7.0, "largest_atomic_spin_moment_μB": 6.9}, "structure": {"cell": {"a": 4.166}, "sites": [["Eu", "1a", 0, 0, 0], ["B", "6f", 0.2034, 0.5, 0.5]], "relaxed_in": "r²SCAN0", "starting_structure": "a measured one from the Crystallography Open Database", "before_relaxation": {"space_group": "Pm-3m", "cell": {"a": 4.19}, "sites": [["Eu", "1a", 0, 0, 0], ["B", "6f", 0.2043, 0.5, 0.5]]}}, "measured": ["Measured at an unlisted temperature: a = 4.190 Å (Tarascon et al., Solid State Communications, 1981; COD 1008905). The relaxed volume is 1.7% smaller. In the measured cell, the relaxed fractional coordinates put every atom within 0.01 Å of its measured place."], "notes_on_the_results": {"notes": ["Relaxed EuB₆: space group Pm-3m, 7 atoms in the primitive cell, 10.33 Å³ per atom, 4.98 g/cm³", "Neighbours: Eu has 24 B at 3.07 Å. B has 5 B (1 at 1.69 and 4 at 1.75 Å) and 4 Eu at 3.07 Å.", "Formation energy: −0.536 eV per atom, from distorted bcc Eu (space group Cmme, antiferromagnetic in the lowest state that our search found in r²SCAN0) and α-rhombohedral B (space group R-3m).", "Magnetism: ferromagnetic, with a net moment of 7.00 μB per formula unit (μ₀M = 1.128 T). The moments within atomic spheres, whose radii are about 0.4 of each atom's shortest bond and so grow with it, are Eu 6.90 μB. r²SCAN searched the magnetic orders from four collinear starts, and its best with opposed spins was then relaxed in r²SCAN0 too. In r²SCAN0 that lies 3.8 meV per Eu above parallel spins. In r²SCAN itself, the best order with opposed spins lies 3.8 meV per Eu above parallel spins.", "r²SCAN0 began from r²SCAN's result, and ran on a coarser k-mesh. r²SCAN makes this crystal a metal, unlike r²SCAN0, so it can't correct the energy for that mesh, which may leave it off by a few meV per atom.", "r²SCAN had relaxed the crystal to 10.23 Å³ per atom.", "Band gap (r²SCAN0): none, or under 0.05 eV. The band edges aren't followed once the gap has closed, so how far the bands overlap or have crossed is unknown."]}, "run_times": {"this_calculation": ["r²SCAN single point, 10 runs (spin-polarised): from 2 s (7 atoms, 128 k-points) to 10 s (14 atoms, 128 k-points) on 4 vCPUs (AMD EPYC), summing to 72 s.", "r²SCAN single point, 2 runs (14 atoms, spin-polarised): 11 s (588 k-points) and 23 s (686 k-points) on 16 vCPUs.", "r²SCAN relaxation (7 atoms, 9×9×9 k-mesh, spin-polarised, 5 steps): 14 s on 4 vCPUs (AMD EPYC).", "r²SCAN0 single point, 6 runs (spin-polarised): from 14 s (7 atoms, 256 k-points) to 91 s (14 atoms, 128 k-points) on 16 vCPUs, summing to 4.3 min.", "PBEsol+U single point, 6 runs (spin-polarised): from 1 s (7 atoms, 32 k-points) to 3 s (14 atoms, 16 k-points) on 4 vCPUs (AMD EPYC), summing to 10 s.", "PBEsol+U search for the lowest filling of the orbitals, 3 runs (spin-polarised, light settings): from 2 s (7 atoms, 32 k-points) to 4 s (14 atoms, 16 k-points) on 4 vCPUs (AMD EPYC), summing to 8 s.", "r²SCAN0 relaxation, 2 runs (spin-polarised, 5 steps): 77 s (7 atoms, 256 k-points) and 9.8 min (14 atoms, 128 k-points) on 16 vCPUs.", "r²SCAN single point with band energies (7 atoms, 1,372 k-points, bands at 118 k-points, spin-polarised): 10 s on 4 vCPUs (AMD EPYC).", "r²SCAN0 single point with band energies, 4 runs (7 atoms, 256 k-points, spin-polarised): from 81 s (bands at 6 k-points) to 3.4 min (bands at 19 k-points) on 16 vCPUs, summing to 8.4 min.", "Together these used 6.6 vCPU-hours."]}}